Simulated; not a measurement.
{"material": "amorphous Ge₃₄Se₆₆", "family": "selector and phase-change alloys", "design": {"base": "Se", "second": "Ge", "second_percent": 34, "third": null, "third_percent": 0, "fourth": null, "fourth_percent": 0}, "nominal_atomic_percent": {"Ge": 34.0, "Se": 66.0}, "method": "One cell of this glass, which learned potentials quenched from the melt and DFT then relaxed. One cell's values scatter about the glass's. The melts were cooled under a load, which was chosen to bring six trial glasses near their measured densities. So fast a quench leaves more disorder than a real glass has, and the composition may really crystallise or unmix. VASP then calculated the cells in r²SCAN+rVV10 at one k-point, without spin. A cell counts as relaxed if no force is over 0.15 eV/Å. A learned potential proposes how the ions follow a strain or a field, and directions in which it slides are pinned. That can leave one cell's modulus a fifth too high. The moduli are Voigt's averages, an upper bound. Neighbours are counted within 0.4 Å of the sum of their covalent radii but not across four-membered rings, and their means are over the atoms. The mean bond length averages each kind of bond's median. The formation energy is from the elements' crystals and molecules, whose runs had their own cutoff and k-meshes, with no correction. The electrons' responses are plain r²SCAN's. The spectrum is of independent electrons on a finer mesh, with the empty bands raised by HSE06's shift. Tauc's line is fitted where α is 100,000 to 400,000 per cm. The index is at 1550 nm, from that spectrum alone. The index leaves out the defects' absorption, below the Tauc gap or under 0.25 eV in r²SCAN. A nearly gapless cell's index can be a fifth from the others'.", "check_against_measurements": {"summary": "Against measurements on chalcogenide films and glasses, this method's mean error, and its root-mean-square error in a change, were: density 3% low and 4% (32 cases, and 1 with no value); Young's modulus 14% low and 20% (32 cases); index 7% high and 11% (18 cases); dielectric constant κ 4% high and 24% (8 cases, and 2 with no value); Tauc gap 22% low and 29% (27 cases). Over amorphous materials of all sorts, they were 1% high and 2% for 50 bond lengths, and 1% high and 13% for 53 coordination numbers. Between like materials the Tauc gap did no better than predicting no change. There were too few cases to judge dielectric constant κ. No formation energy or thermal conductivity was compared.", "properties": {"density": {"bar": "met", "least_change_taken_as_resolved": "10%"}, "Young's modulus": {"bar": "missed, with an error in a change of 20%, against a bar of 13% and 44% for predicting no change", "least_change_taken_as_resolved": "22%"}, "refractive index": {"bar": "missed, with an error in a change of 11%, against a bar of 3.5% and 22% for predicting no change", "least_change_taken_as_resolved": "13%"}, "mean bond length": {"bar": "missed, with an error in a change of 2.7% among films, against a bar of 2% and 22% for predicting no change", "least_change_taken_as_resolved": "4%"}, "mean coordination number": {"bar": "missed, with an error in a change of 13% (15% among films), against a bar of 10% and 69% for predicting no change", "least_change_taken_as_resolved": "17%"}}, "failed": {"Tauc gap, between like materials": "an error in a change of 29%, against a bar of 9% and 24% for predicting no change"}}, "atoms_in_the_cell": {"Ge": 34, "Se": 66}, "density_g_per_cm3": 4.074, "youngs_modulus_gpa": 13.609, "mean_coordination": 2.64, "mean_bond_length_angstrom": 2.378, "formation_energy_ev_per_atom": -0.195, "static_dielectric_constant": 8.715, "refractive_index": 2.451, "tauc_gap_ev": 1.607, "bulk_modulus_gpa": 13.003, "shear_modulus_gpa": 5.133, "electronic_dielectric_constant": 5.823, "hse06_gap_between_levels_at_gamma_ev": 1.395, "failures": [], "structure_from_the_learned_potential": {"cubic_cell_side_angstrom": 14.673, "positions_angstrom": {"Ge": [[9.828, 9.903, 2.778], [10.239, 13.904, 11.891], [6.623, 8.19, 11.595], [5.835, 0.072, 9.362], [12.78, 9.068, 0.896], [6.256, 5.552, 6.938], [11.4, 3.156, 6.276], [8.462, 11.23, 5.333], [6.735, 9.268, 2.229], [1.006, 10.006, 6.232], [8.499, 6.428, 9.141], [12.794, 4.441, 14.314], [11.746, 1.144, 13.751], [7.422, 14.573, 5.943], [0.937, 1.19, 4.99], [11.18, 3.083, 2.531], [8.16, 3.18, 4.651], [14.547, 1.997, 8.164], [4.401, 9.13, 4.829], [0.404, 11.704, 0.277], [4.415, 6.401, 9.46], [6.866, 0.119, 12.808], [12.017, 6.78, 12.044], [8.76, 12.588, 8.58], [12.017, 6.048, 8.097], [1.117, 9.317, 2.832], [4.732, 1.678, 0.38], [13.365, 10.391, 11.797], [3.297, 0.261, 12.103], [2.262, 7.091, 12.589], [13.991, 8.85, 8.511], [13.294, 3.862, 10.766], [3.101, 1.194, 2.878], [5.045, 6.998, 14.543]], "Se": [[7.037, 1.713, 14.554], [4.945, 13.413, 12.861], [14.444, 8.406, 10.762], [0.652, 2.51, 10.304], [8.423, 13.054, 13.143], [0.633, 14.058, 14.475], [3.224, 0.549, 5.125], [12.165, 13.548, 13.203], [2.625, 7.798, 3.745], [11.813, 1.759, 4.413], [8.793, 8.247, 10.638], [5.032, 8.612, 9.88], [6.538, 4.924, 9.377], [11.785, 8.954, 13.398], [11.696, 8.374, 7.987], [10.326, 4.977, 9.47], [0.578, 3.178, 6.246], [10.617, 1.192, 1.172], [3.507, 0.39, 9.727], [6.022, 4.209, 5.025], [14.245, 10.233, 4.364], [4.318, 3.138, 2.19], [0.103, 7.868, 1.195], [14.367, 11.099, 7.929], [0.776, 10.38, 13.069], [11.957, 5.389, 5.818], [6.525, 12.478, 9.36], [5.006, 10.637, 2.819], [3.137, 10.931, 6.007], [10.359, 11.856, 4.032], [0.864, 7.775, 7.088], [6.501, 12.521, 5.147], [2.994, 5.314, 10.889], [1.15, 13.92, 12.196], [9.239, 4.431, 2.958], [14.076, 5.368, 8.95], [4.262, 9.134, 13.81], [14.224, 5.724, 12.869], [8.13, 8.993, 4.3], [14.211, 14.132, 5.82], [8.056, 7.094, 6.918], [9.061, 3.165, 6.814], [3.033, 5.851, 14.657], [12.948, 4.6, 2.018], [8.453, 10.211, 0.871], [4.011, 6.261, 7.126], [4.066, 14.317, 1.394], [8.933, 10.467, 7.512], [0.545, 14.4, 7.915], [9.46, 14.278, 7.092], [12.927, 11.393, 1.316], [6.526, 6.193, 12.831], [0.755, 1.589, 2.673], [10.719, 5.088, 13.544], [6.293, 6.957, 1.908], [2.151, 11.192, 1.764], [5.877, 1.144, 7.25], [11.35, 8.141, 2.568], [10.281, 1.617, 11.917], [7.148, 1.386, 10.814], [6.27, 10.061, 13.006], [12.136, 2.042, 8.258], [7.683, 0.999, 3.861], [3.373, 2.35, 13.212], [13.746, 2.332, 13.718], [10.652, 12.513, 10.016]]}}, "structure_relaxed_by_dft": {"cubic_cell_side_angstrom": 14.63, "positions_angstrom": {"Ge": [[9.876, 9.845, 2.739], [10.218, 13.883, 11.834], [6.573, 8.199, 11.634], [5.816, 0.068, 9.299], [12.776, 9.038, 0.864], [6.219, 5.538, 6.951], [11.344, 3.199, 6.267], [8.432, 11.198, 5.279], [6.765, 9.254, 2.164], [0.999, 9.959, 6.189], [8.443, 6.448, 9.172], [12.789, 4.445, 14.29], [11.768, 1.135, 13.713], [7.376, 14.537, 5.9], [0.895, 1.123, 4.969], [11.169, 3.056, 2.53], [8.121, 3.17, 4.612], [14.472, 1.992, 8.134], [4.419, 9.152, 4.784], [0.405, 11.72, 0.315], [4.354, 6.452, 9.485], [6.875, 0.097, 12.731], [12.06, 6.771, 11.934], [8.746, 12.559, 8.506], [11.942, 6.048, 8.116], [1.105, 9.28, 2.827], [4.737, 1.645, 0.356], [13.385, 10.412, 11.775], [3.296, 0.263, 12.044], [2.12, 7.048, 12.71], [13.964, 8.817, 8.513], [13.259, 3.855, 10.773], [3.08, 1.089, 2.85], [4.955, 6.952, 14.554]], "Se": [[7.041, 1.694, 14.484], [4.945, 13.355, 12.761], [14.498, 8.421, 10.757], [0.635, 2.485, 10.277], [8.426, 12.984, 13.084], [0.596, 14.067, 14.407], [3.173, 0.427, 5.094], [12.183, 13.512, 13.102], [2.65, 7.783, 3.734], [11.805, 1.776, 4.433], [8.768, 8.235, 10.716], [5.031, 8.655, 9.882], [6.483, 4.953, 9.391], [11.767, 8.934, 13.331], [11.639, 8.383, 8.073], [10.242, 4.957, 9.473], [0.593, 3.14, 6.207], [10.73, 1.097, 1.226], [3.499, 0.415, 9.668], [5.981, 4.185, 5.042], [14.137, 10.1, 4.363], [4.299, 3.06, 2.2], [0.152, 7.839, 1.148], [14.304, 11.06, 7.872], [0.824, 10.379, 13.092], [11.889, 5.444, 5.821], [6.494, 12.428, 9.243], [5.04, 10.621, 2.711], [3.111, 10.933, 5.959], [10.361, 11.808, 4.016], [0.86, 7.73, 7.076], [6.455, 12.488, 5.089], [2.869, 5.397, 10.856], [1.144, 13.897, 12.138], [9.213, 4.399, 2.901], [14.01, 5.366, 8.939], [4.146, 9.088, 13.846], [14.258, 5.724, 12.844], [8.153, 8.957, 4.241], [14.119, 14.036, 5.813], [7.993, 7.117, 6.953], [9.012, 3.174, 6.782], [3.007, 5.704, 0.05], [12.921, 4.609, 2.03], [8.514, 10.133, 0.807], [3.972, 6.26, 7.143], [4.051, 14.211, 1.312], [8.935, 10.437, 7.455], [0.468, 14.336, 7.921], [9.448, 14.224, 6.989], [12.858, 11.364, 1.296], [6.424, 6.169, 12.809], [0.732, 1.513, 2.64], [10.737, 5.087, 13.459], [6.289, 6.936, 1.91], [2.096, 11.248, 1.867], [5.861, 1.185, 7.214], [11.379, 8.067, 2.537], [10.231, 1.649, 11.933], [7.198, 1.341, 10.729], [6.174, 10.028, 13.111], [12.069, 2.072, 8.241], [7.641, 0.991, 3.815], [3.402, 2.358, 13.137], [13.757, 2.357, 13.671], [10.636, 12.514, 9.94]]}}, "run_times": ["melt and quench on a learned NEP in LAMMPS, and an anneal on PET-MAD-S 1.6, 6 runs (100 atoms): 738 to 1,426 s each on 4 vCPUs (AMD EPYC, Intel Xeon).", "r²SCAN+rVV10 relaxation in VASP, 6 runs (100 atoms): 530 to 1,140 s each on 16 vCPUs (AMD EPYC, Intel Xeon).", "r²SCAN response to a field in VASP, 4 runs (100 atoms): 1,056 to 2,379 s each on 16 vCPUs (AMD EPYC, Intel Xeon).", "r²SCAN+rVV10 force constants in VASP, 4 runs (100 atoms): 523 to 826 s each on 16 vCPUs (AMD EPYC, Intel Xeon).", "r²SCAN+rVV10 elastic constants in VASP, 6 runs (100 atoms): 701 to 1,285 s each on 16 vCPUs (AMD EPYC, Intel Xeon).", "HSE06 levels in VASP, 4 runs (100 atoms): 161 to 262 s each on 16 vCPUs (AMD EPYC, Intel Xeon).", "r²SCAN optical spectrum in VASP, 4 runs (100 atoms): 353 to 557 s each on 16 vCPUs (AMD EPYC, Intel Xeon)."]}